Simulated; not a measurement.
{"formula": "Bi2ZnF8", "space_group": "C2/m", "property": "relaxed structure and formation energy", "method": {"name": "r²SCAN", "program": "dft", "known_error": "On oxides and halides in our tests, it missed measured formation enthalpies by 0.07 eV per atom and volumes by 1% on average. Its competing phases and elements may have used any of our builds. Put on one zero, their energies agreed within 0.13 meV per atom in nine of ten, but about one magnetic run in fifty ended in another state."}, "notes": ["A learned potential took the relaxation's first steps, and DFT finished it. No distortion of lower symmetry was looked for, except any that an order of spins or orbitals brings, so the crystal may be unstable against one.", "The values with spin–orbit coupling rest on a further run, with no atom moved. All the others leave it out. In our tests on four compounds of Pb, formation energies lay 0.12 eV per atom below measured enthalpies on average without the coupling, and 0.03 below with it.", "The hull is built from a list of measured and predicted phases of these elements, in the same method. Most of those were relaxed by a learned potential and then loosely by DFT, which in a few left the potential's cell as it was.", "Without spin–orbit coupling, which lowers free atoms of Tl, Pb, Bi and Po, the cohesive energy is too high.", "A label such as F1 counts that element's sites, in the structure's order.", "The formation energy is relative to rhombohedral Bi, hcp Zn and F₂ molecules.", "Our list of phases has no other structure of this formula, so none was compared.", "Without spin–orbit coupling, the gap in r²SCAN of a compound of Pb, Bi or Po can be far wider than the real one, as it is in PbTe and Bi₂Te₃.", "With spin–orbit coupling a gap in r²SCAN is usually too narrow, so it needn't be nearer the real one than the gap without."], "values": {"formation_energy_eV_per_atom": -2.582, "energy_above_hull_meV_per_atom": 25, "cohesive_energy_eV_per_atom": 3.77, "band_gap_eV": 5.09, "gap_is_direct": false, "least_direct_gap_eV": 5.24, "density_g_per_cm3": 6.64, "volume_Å3_per_atom": 14.44, "magnetic_order": "none", "formation_energy_with_spin_orbit_eV_per_atom": -2.472, "band_gap_with_spin_orbit_eV": 4.33, "least_direct_gap_with_spin_orbit_eV": 4.45, "dimensions_of_bonding": 3, "is_polar": false, "nearest_neighbours_Å": {"Zn–F": 1.97, "Bi–F": 2.13}, "neighbours": {"Bi": "8 F at 2.13 to 2.72 Å [BiF₈ triangular dodecahedron]", "Zn": "6 F (2 at 1.97 and 4 at 2.05 Å) [ZnF₆ octahedron, angles 85 to 95°]", "F1": "1 Zn at 1.97 Å and 1 Bi at 2.13 Å (Zn–F–Bi 160°)", "F2": "3 Bi (1 at 2.27, 1 at 2.47 and 1 at 2.72 Å)", "F3": "1 Zn at 2.05 Å and 2 Bi at 2.32 and 2.48 Å"}, "shortest_distances_of_other_pairs_Å": {"Bi–Zn": 3.57, "Bi–Bi": 3.91}, "lowest_mixture_of_other_formulas": [{"formula": "BiF3", "space_group": "Pnma", "share_of_atoms": 0.727, "formation_energy_eV_per_atom": -2.612, "structure_is_from": "the Materials Project"}, {"formula": "ZnF2", "space_group": "P4_2/mnm", "share_of_atoms": 0.273, "formation_energy_eV_per_atom": -2.591, "structure_is_from": "the Materials Project"}], "energy_above_that_mixture_meV_per_atom": 25}, "structure": {"cell": {"a": 9.821, "b": 7.3, "c": 4.714, "beta": 109.96}, "sites": [["Bi", "4i", 0.3223, 0, 0.6485], ["Zn", "2a", 0, 0, 0], ["F", "4i", 0.1286, 0, 0.7573], ["F", "4i", 0.4107, 0, 0.1607], ["F", "8j", 0.1421, 0.1887, 0.2618]], "relaxed_in": "r²SCAN", "before_relaxation": {"source": "a calculated one from the Alexandria database", "space_group": "C2/m", "cell": {"a": 9.962, "b": 7.376, "c": 4.729, "beta": 109.7}, "sites": [["Bi", "4i", 0.323, 0, 0.6455], ["Zn", "2a", 0, 0, 0], ["F", "4i", 0.1298, 0, 0.7595], ["F", "4i", 0.4138, 0, 0.1706], ["F", "8j", 0.1441, 0.1887, 0.2664]]}}, "notes_on_the_results": {"notes": ["Through its 8 F, Bi shares edges with 4 Bi and 1 Zn, and corners with 2 Bi and 3 Zn. Through its 6 F, Zn shares edges with 2 Bi, and corners with 6 Bi.", "The relaxed crystal is itself among the listed phases, one from Alexandria.", "No moments survive from a start with parallel spins.", "The band gap is indirect, from the zone-boundary point k = (0.5, 0.5, −0.5) to a point near k = (0.06, 0, −0.46). The least direct gap lies at the zone-boundary point k = (0.5, 0.5, −0.5). Here k is in the reciprocal axes of the conventional cell."]}, "run_times": {"relaxation_and_ground_state": ["The learned potential PET-MAD, first guess at the structure, which DFT may not use (11 atoms): 9 s on 4 vCPUs (Intel Xeon).", "r²SCAN single point, 3 runs (11 atoms): from 8 s (36 k-points) to 33 s (256 k-points) on 4 vCPUs, summing to 52 s.", "r²SCAN relaxation (11 atoms, 60 k-points, 7 steps): 15 s on 4 vCPUs (Intel Xeon 6975P-C).", "r²SCAN single point with band energies, 3 runs (11 atoms, 60 k-points): from 7 s (bands at 13 k-points) to 19 s (bands at 110 k-points) on 4 vCPUs (AMD EPYC), summing to 33 s.", "r²SCAN+SOC single point with band energies, 2 runs (11 atoms, 36 k-points): 7 s (bands at 13 k-points) and 11 s (with a search for the band edges over many further k-points) on 16 vCPUs (AMD EPYC).", "Together these used 12 vCPU-minutes."]}}